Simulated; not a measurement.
{"formula": "Li4Y3ThS8", "space_group": "R-3m", "property": "plasma frequency and Fermi velocity", "method": {"name": "r²SCAN", "program": "The DFT code and BoltzTraP2 26.3.1", "known_error": "In our tests on 28 metals, its plasma frequencies missed the measured ones by 13% in the median and were mostly too high, most of all in the magnets Fe and FeSn, at 1.7 and 2.6 times the measured."}, "notes": ["BoltzTraP2 interpolated the bands from 85 irreducible k-points. The sums over the Fermi surface are at 300 K, without spin–orbit coupling. The plasma frequency is Drude's, unscreened. All electrons are taken to have one mean free path λ, which isn't calculated. Correlations that make electrons heavier are left out."], "structure": {"cell": {"a": 7.849, "c": 18.58}, "sites": [["Li", "3a", 0, 0, 0], ["Li", "9e", 0.5, 0, 0], ["Y", "9d", 0.5, 0, 0.5], ["Th", "3b", 0, 0, 0.5], ["S", "6c", 0, 0, 0.2502], ["S", "18h", 0.1645, 0.8355, 0.0814]], "relaxed_in": "r²SCAN", "starting_structure": "a calculated one from the Alexandria database"}, "values": {"plasma_frequency_eV": 2.35, "rms_fermi_velocity_1e5_m_per_s": 4.38, "resistivity_times_mean_free_path_1e-16_ohm_m2": 39.5, "lowest_plasma_frequency_eV": 2.18, "highest_plasma_frequency_eV": 2.43, "resistivity_times_mean_free_path_along_best_axis_1e-16_ohm_m2": 37.8, "resistivity_times_mean_free_path_along_worst_axis_1e-16_ohm_m2": 43.3}, "ground_state": {"method": "r²SCAN", "program": "dft", "energy_above_hull_meV_per_atom": 36, "magnetic_order": "none"}, "notes_on_the_results": {"notes": ["The plasma frequency is 2.43 eV in the ab plane and 2.18 along c, with a root mean square of 2.35. On their own k-mesh, these sums have 0.23 states per eV and atom at the Fermi level.", "The resistivity times λ is 37.8 × 10⁻¹⁶ Ω m² in the ab plane and 43.3 along c, with a harmonic mean of 39.5.", "The remaining notes are on the crystal's structure and ground state.", "The ground state's Fermi level lies about 0.5 eV above a gap of about 2.4 eV, with 1 electron between them for every 16 atoms."]}, "run_times": {"this_property": ["r²SCAN single point with band energies, 3 runs (16 atoms, 5×5×5 k-mesh): from 9 s (bands at 32 k-points) to 17 s (bands at 320 k-points) on 16 vCPUs, summing to 41 s.", "BoltzTraP2, band interpolation and Boltzmann transport, 2 runs (16 atoms, 3 bands): 2 s (32 irreducible k-points) and 3 s (85 irreducible k-points) on 4 vCPUs (AMD EPYC).", "Together these used 11 vCPU-minutes."]}}